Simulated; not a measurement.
{"formula": "NiSe", "space_group": "R-3m", "property": "magnetic ground state among collinear orders", "method": {"name": "r²SCAN+rVV10", "program": "dft", "known_error": "On metals of V to Ni other than oxides and halides in our tests, it told rightly whether a magnet has a net moment or is an antiferromagnet in 82 of 96, made strong magnets' net moments 14% too large on average, and gave moments to 13 of 22 that have no magnetic order. Its competing phases and elements may have used any of our builds. Put on one zero, their energies agreed within 0.13 meV per atom in nine of ten, but about one magnetic run in fifty ended in another state."}, "values": {"magnetic_order": "none", "kind_of_order_is_decided_in_this_method": true, "net_moment_μB_per_formula_unit": 0.0}, "structure": {"cell": {"a": 3.672, "c": 18.203}, "sites": [["Ni", "6c", 0, 0, 0.1269], ["Se", "6c", 0, 0, 0.2555]], "relaxed_in": "r²SCAN+rVV10", "starting_structure": "a calculated one from the Alexandria database"}, "ground_state": {"method": "r²SCAN+rVV10", "program": "dft", "energy_above_hull_meV_per_atom": 65}, "notes_on_the_results": {"notes": ["The crystal lies 65 meV per atom above another structure of this formula, a measured one (COD 1538817) in space group P6_3/mmc.", "No lower state came from starting with parallel or opposed spins."]}}